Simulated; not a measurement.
{"formula": "CsRbSeO3", "space_group": "P-3m1", "property": "spin–orbit splittings at the band edges", "method": {"name": "r²SCAN with spin–orbit coupling", "program": "dft", "known_error": "In our tests on 11 semiconductors with no atom heavier than tellurium, r²SCAN's split-off energies were typically 5% under the measured ones (in Carrier and Wei, arXiv:cond-mat/0403409), while its gaps are usually too narrow, and its spin splittings have had only one test against measurement (Sakano et al., arXiv:1205.3005)."}, "notes": ["The bands, and so the gap, were made self-consistent with spin–orbit coupling, with no atom moved.", "The crystal has an inversion, which with time reversal keeps every level twofold, so no band's spins are split.", "The remaining notes are on the crystal's structure and ground state.", "The gap in r²SCAN is typically 20 to 30% too narrow, by our tests."], "values": {"r²SCAN_gap_without_the_coupling_eV": 4.64, "r²SCAN_gap_with_the_coupling_eV": 4.64, "valence_top_at": "L", "conduction_bottom_at": "K", "valence_spin_splitting_meV": 0, "valence_spin_splitting_coefficient_α_eV_Å": 0, "conduction_spin_splitting_meV": 0, "conduction_spin_splitting_coefficient_α_eV_Å": 0}, "structure": {"cell": {"a": 6.433, "c": 7.61}, "sites": [["Cs", "2d", "1/3", "2/3", 0.156], ["Rb", "1a", 0, 0, 0], ["Rb", "1b", 0, 0, 0.5], ["Se", "2d", "1/3", "2/3", 0.6721], ["O", "6i", 0.1952, 0.8048, 0.7662]], "relaxed_in": "r²SCAN", "starting_structure": "a calculated one from the Open Quantum Materials Database"}, "ground_state": {"method": "r²SCAN", "program": "dft", "energy_above_hull_meV_per_atom": 0, "magnetic_order": "none"}, "notes_on_the_results": {"notes": ["Without the coupling, neither edge is a threefold level that lies clear of the other bands, so no split-off energy is given.", "The remaining notes are on the crystal's structure and ground state.", "The crystal's relaxation began in space group P321 with 12 atoms in the primitive cell, and ended within 0.03 Å of the higher symmetry of space group P-3m1."]}, "run_times": {"this_property": ["r²SCAN+SOC single point with band energies (12 atoms, 36 k-points, with a search for the band edges over many further k-points): 8 s on 16 vCPUs (AMD EPYC)."]}}